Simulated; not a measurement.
{"formula": "SrAu2Al5", "space_group": "Immm", "property": "Bader charges", "method": {"name": "r²SCAN, with Bader's analysis of the density", "program": "our DFT code", "known_error": "In our tests on over 100 crystals, our DFT code's and VASP's mean charges of an element differed by 0.01 e in the median, and by about 0.3 e at most, in perchlorates, where our DFT code's match a calculation with all the electrons."}, "notes": ["A Bader charge is not an oxidation state: in a salt it's usually smaller, and in an alloy it also counts how the atoms share the space.", "Our own script averages the atoms' charges, and gives any maximum of the density on a bond between two like atoms of a non-metal or metalloid to those atoms.", "Electrons between the atoms, as in an electride, count as an atom's unless the density has a maximum there.", "The values leave out spin–orbit coupling."], "values": {"mean_charges_e": {"Sr": 1.39, "Au": -3.48, "Al": 1.11}, "mean_basin_volumes_Å3": {"Sr": 18.8, "Au": 37.0, "Al": 12.7}}, "structure": {"cell": {"a": 4.172, "b": 7.441, "c": 10.063}, "sites": [["Sr", "2a", 0, 0, 0], ["Au", "4j", 0.5, 0, 0.2532], ["Al", "2d", 0.5, 0, 0.5], ["Al", "8l", 0, 0.1864, 0.3544]], "relaxed_in": "r²SCAN", "starting_structure": "a calculated one from the Open Quantum Materials Database"}, "ground_state": {"method": "r²SCAN", "program": "our DFT code", "energy_above_hull_meV_per_atom": 14, "magnetic_order": "none"}, "run_times": {"this_property": ["Our DFT code, r²SCAN single point with Bader charges (8 atoms, 576 k-points): 28 s on 4 vCPUs (AMD EPYC)."]}}